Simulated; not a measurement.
{"formula": "CsLiFe2Br8", "space_group": "C2/m", "property": "Bader charges", "method": {"name": "r²SCAN+U+rVV10 (U = 2.5 eV on Fe), with Bader's analysis of the density", "program": "our DFT code", "known_error": "In our tests on over 100 crystals, our DFT code's and VASP's mean charges of an element differed by 0.01 e in the median, and by about 0.3 e at most, in perchlorates, where our DFT code's match a calculation with all the electrons."}, "notes": ["A Bader charge is not an oxidation state: in a salt it's usually smaller, and in an alloy it also counts how the atoms share the space.", "Our own script averages the atoms' charges, and gives any maximum of the density on a bond between two like atoms of a non-metal or metalloid to those atoms.", "The remaining notes are on the crystal's structure and ground state.", "In our tests on five chlorides and bromides, the gap in r²SCAN with a U was up to 1.5 eV too narrow.", "r²SCAN+U+rVV10 can choose the wrong magnetic order, or give one to a crystal that really has none."], "structure": {"cell": {"a": 10.819, "b": 7.568, "c": 9.953, "beta": 102.07}, "sites": [["Cs", "2a", 0, 0, 0], ["Li", "2c", 0, 0, 0.5], ["Fe", "4i", 0.4027, 0, 0.7047], ["Br", "4i", 0.2469, 0, 0.5029], ["Br", "4i", 0.3259, 0, 0.9092], ["Br", "8j", 0.037, 0.2525, 0.7052]], "relaxed_in": "r²SCAN+U+rVV10 (U = 2.5 eV on Fe)", "starting_structure": "a calculated one from the Alexandria database"}, "values": {"mean_charges_e": {"Cs": 0.88, "Li": 0.91, "Fe": 1.43, "Br": -0.58}, "mean_basin_volumes_Å3": {"Cs": 40.0, "Li": 3.9, "Fe": 12.4, "Br": 39.3}}, "ground_state": {"method": "r²SCAN+U+rVV10", "program": "our DFT code", "energy_above_hull_meV_per_atom": 37, "magnetic_order": "antiferromagnetic"}, "notes_on_the_results": {"notes": ["The basins leave out 4% of the cell, where the density is under 0.001 electrons per bohr³."]}, "run_times": {"this_property": ["Our DFT code, r²SCAN+U+rVV10 single point with Bader charges (24 atoms, 54 k-points, spin-polarised): 96 s on 16 vCPUs (Intel Xeon)."]}}